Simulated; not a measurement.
{"defect": "a vacancy of O", "place": "2.3 Å into the amorphous La₂O₃ from interface 2, amorphous La₂O₃ over amorphous HfO₂", "stack": "amorphous La₂O₃ on amorphous HfO₂", "series": ["the O vacancy in a stack of amorphous La₂O₃ on amorphous HfO₂, by its depth at interface 2, amorphous La₂O₃ over amorphous HfO₂"], "model": "The clean cell has 210 atoms and is 11.0 × 11.0 Å in the plane. It repeats 13 Å of amorphous La₂O₃ and 12 Å of amorphous HfO₂, with no vacuum. The periodic stack has 13 Å of amorphous La₂O₃ and 12 Å of amorphous HfO₂, with two abrupt interfaces and no hydrogen. Both glasses were melted and quenched together, with walls to keep their cations from mixing, on the learned potential NEP89, and then annealed on the learned potential PET-MAD, while a restraint kept the layers from polarising along the normal. This one was chosen from 8 that r²SCAN relaxed, by their energies, gaps, built-in fields and odd coordinations. r²SCAN aged it by keeping whichever of 280 local disturbances lowered it, and relaxed its atoms and its period at a fixed area. It is one model of many possible local structures.", "method": "Plane-wave PAW DFT in our DFT code, with waves that fade out about a cutoff of 510 eV and end at 561, the one k-point (¼, ¼, ¼) and 0.01 eV of Gaussian smearing. The meta-GGA r²SCAN and the screened hybrid HSE06 each relaxed all the atoms, at a fixed lattice. The learned potential PET-MAD, which knows no charge, relaxed 40 starts near this site and proposed 8 forms. Rough neutral single points, and then the relaxed states' orbitals, suggested which charges could be stable with the Fermi level between about -0.2 and 5.0 eV on HSE06's scale below. No charge past ±4 was tried, nor past ±2 in a cell that differs from the clean one only by an O atom or an added H. r²SCAN relaxed the likeliest forms, and some that were built by rule, with the charge +2, +1, 0, −1 or −2. In each charge that it held, it also relaxed any new form among the lowest two that another learned potential found from those forms and 32 or more distortions. That search had two rounds, whose starts and forms are counted together, repeats included. The second had more and other distortions, and handed up to twice as many forms to r²SCAN. HSE06 relaxed the lowest of them and further starts, with the charge +2, +1, 0, −1 or −2. Each charge's lowest state was then solved again, in every functional, with a free spin and a search for lower electronic states. A charge counts only if it stays at the defect. Its periodic images are removed by this study's own solution of Komsa and Pasquarello's model, with a Gaussian charge and a fitted dipole between layers of calculated permittivity, lined up at the far atoms. As a check, HSE06 relaxed each state again in a cell of twice the area, without that search. A layer's band edges are calculated apart, in the same functional on a k-mesh, and lined up by the potential at its inner atoms. They are the bulk material's, and lack a thin layer's confinement, though a monolayer's are those of the lone sheet. A crystal's have r²SCAN's shift from spin–orbit coupling, which nothing else has, and a glass's lie in the tails of its bands. No energy has vibrations or temperature.", "known_errors": "Against 10 measured levels of dangling bonds at Si and SiC under SiO₂, HSE06 was 0.58 eV off on average (28% of the gap). That failed our check, as it did no better between like cases than predicting no change. On Si its +1/0 levels were on average 0.31 eV too low (28%), and its 0/−1 levels 0.13 eV too high (12%). On SiC those of a C adatom over a second-layer C, which may not be the measured centre, were 2.01 eV too high (62%). Against 46 measured levels of main-group defects in bulk crystals, placed in the middle of such stacks' channels, HSE06 gave a value for 43, and was 0.13 eV off on average (7% of the gap). That missed our marks, but beat predicting no change between like cases. Against 24 measured levels of transition metals placed likewise, HSE06 was 0.18 eV off on average (13% of the gap). That passed our check. Against 9 measured levels in insulators, which are less surely assigned, HSE06 gave a value for 7, and was 0.54 eV off on average (8% of the insulator's calculated gap), mostly too low. That missed our marks, but beat predicting no change between like cases. Against 36 measured valence offsets at insulators, HSE06 was 0.73 eV off on average (36% of their size), mostly too low. That missed our marks, but beat predicting no change between like cases. HSE06's isotropic hyperfine couplings were a median of 22% from 9 measured ones. That missed our marks, but beat predicting no change between like cases. A 4×4 k-mesh moved r²SCAN's formation energies of seven defects by up to 0.03 eV (about 1%) in a stack on Si that is 12 Å wide, and a Si vacancy's by 0.18 eV (about 5%) in one of 11 Å. The search for forms had one round unless the method says two, and it can miss a lower one, above all in a glass. After one round, a harder search put some charge over 0.1 eV lower in r²SCAN in 18 of 70 random defects, by 0.55 eV on average (19% of those formation energies) and up to 1.3. After two, a third round did so in 8 of 50 others, by 0.47 eV on average (23% of those formation energies) and up to 1.0. A state with fewer than two unpaired electrons had our DFT code's light search for lower electronic states, and its standard one lowered none of 180 such states. In 139 defects, VASP's r²SCAN levels on the same structures differed by 0.02 eV on average (0.8% of the first layer's HSE06 gap).", "notes": ["In r²SCAN the search found a lower electronic state for charge −2, whose energy is given without a relaxation of its own.", "In HSE06's charge +2 and 0 every held start rebonded, so that the defect left the site at which it was made, or spread into the glass. A level to a charge that stayed includes that rearrangement, which needn't be undone when the carrier returns.", "In HSE06's charge +2, −1 and −2 the atoms that have moved or rebonded reach nearly or right across the cell, so that form may need its own periodic images. A cell of twice the area gave no check of it.", "No vacancy was annealed. An ionic glass can close up around an ionised one, so charge +2 may reach lower forms, which would raise its levels. In two bulk cells of amorphous IGZO, anneals gained 0.5 to 0.9 eV, though much of that may have been the glass's own ageing.", "A level within about 1 eV of an edge of amorphous La₂O₃ may be that of a carrier which the glass traps by itself, beside the defect."], "conventions": "Edges, levels and orbitals count from each functional's own valence edge of amorphous La₂O₃, where that layer comes nearest to the defect. A formation energy has the Fermi level there, and exchanges atoms with O₂ molecules. Atoms keep their numbers in the clean stack. The near atoms' places count from the defect's centre, with z across the layers. Each is at its periodic image nearest that, so a bond may cross the cell's edge. An IAO charge is an atom's charge in our DFT code's intrinsic atomic orbitals. A distortion includes any shift of whole layers against each other, which so small a cell can exaggerate.", "the_site_in_the_clean_stack_in_HSE06": {"atoms": [{"atom": "O168", "bonds_angstrom": ["La 2.327", "La 2.419", "La 2.423", "La 2.524"], "bond_angles_degrees": [96.6, 101.0, 106.2, 107.5, 114.7, 129.2], "iao_charge": -0.72}], "distances_between_its_neighbours_angstrom": [3.55, 3.81, 3.88, 3.99, 4.0, 4.37]}, "band_edges_eV": {"HSE06": {"amorphous La₂O₃": {"valence": 0.0, "conduction": 4.72}, "amorphous HfO₂": {"valence": -0.73, "conduction": 4.82}}, "HISS": {"amorphous La₂O₃": {"valence": 0.0, "conduction": 5.35}, "amorphous HfO₂": {"valence": -0.88, "conduction": 5.48}}, "TASK": {"amorphous La₂O₃": {"valence": 0.0, "conduction": 4.85}, "amorphous HfO₂": {"valence": -0.73, "conduction": 4.59}}, "r²SCAN": {"amorphous La₂O₃": {"valence": 0.0, "conduction": 3.73}, "amorphous HfO₂": {"valence": -0.63, "conduction": 3.82}}}, "lowest held charges as the Fermi level rises through the gap of amorphous La₂O₃": {"HSE06": ["+2", "+1", "0", "−2"], "HISS": ["+2", "+1", "0", "−1", "−2"], "TASK": ["+2", "+1", "0", "−2"], "r²SCAN": ["+2", "+1", "0", "−1", "−2"]}, "charge_transition_levels": [{"charges": "+2/+1", "eV": {"HSE06": 3.57, "HISS": 4.07, "TASK": 3.25, "r²SCAN": 2.83}, "against amorphous La₂O₃": {"in the gap": ["HSE06", "HISS", "TASK", "r²SCAN"]}, "in_HSE06": {"both_charges_can_be_the_lowest": true, "mass_weighted_distortion_angstrom_root_u": 6.0, "that without the shift of the whole amorphous La₂O₃ against the rest": 5.4, "note": "The two charges differ in their bonds, so the distortion and any relaxation energy include that rebonding, which may have a barrier.", "from the edges of amorphous La₂O₃, eV": {"over_valence": 3.57, "under_conduction": 1.15}, "from the edges of amorphous HfO₂, eV": {"over_valence": 4.3, "under_conduction": 1.25}, "at the fixed atoms of charge +2": {"vertical_level_eV": 4.52}, "at the fixed atoms of charge +1": {"vertical_level_eV": 2.61}}}, {"charges": "+1/0", "eV": {"HSE06": 3.81, "HISS": 4.34, "TASK": 3.44, "r²SCAN": 3.09}, "against amorphous La₂O₃": {"in the gap": ["HSE06", "HISS", "TASK", "r²SCAN"]}, "in_HSE06": {"both_charges_can_be_the_lowest": true, "mass_weighted_distortion_angstrom_root_u": 5.8, "note": "The two charges differ in their bonds, so the distortion and any relaxation energy include that rebonding, which may have a barrier.", "from the edges of amorphous La₂O₃, eV": {"over_valence": 3.81, "under_conduction": 0.92}, "from the edges of amorphous HfO₂, eV": {"over_valence": 4.54, "under_conduction": 1.02}, "at the fixed atoms of charge +1": {"vertical_level_eV": 4.76}, "at the fixed atoms of charge 0": {"vertical_level_eV": 2.92}, "eV in a cell of twice the area": 3.6}}, {"charges": "0/−1", "eV": {"HSE06": 4.3, "HISS": 4.81, "TASK": 4.13, "r²SCAN": 3.41}, "against amorphous La₂O₃": {"in the gap": ["HSE06", "HISS", "TASK", "r²SCAN"]}, "in_HSE06": {"both_charges_can_be_the_lowest": false, "mass_weighted_distortion_angstrom_root_u": 6.9, "note": "The two charges differ in their bonds, so the distortion and any relaxation energy include that rebonding, which may have a barrier.", "from the edges of amorphous La₂O₃, eV": {"over_valence": 4.3, "under_conduction": 0.42}, "from the edges of amorphous HfO₂, eV": {"over_valence": 5.03, "under_conduction": 0.52}, "at the fixed atoms of charge 0": {"vertical_level_eV": 4.88}, "at the fixed atoms of charge −1": {"vertical_level_eV": 3.58}}}, {"charges": "0/−2", "eV": {"HSE06": 4.27, "HISS": 4.82, "TASK": 4.09, "r²SCAN": 3.55}, "against amorphous La₂O₃": {"in the gap": ["HSE06", "HISS", "TASK", "r²SCAN"]}, "in_HSE06": {"both_charges_can_be_the_lowest": true, "mass_weighted_distortion_angstrom_root_u": 7.5, "that without the shift of the whole amorphous La₂O₃ against the rest": 6.8, "note": "The two charges differ in their bonds, so the distortion and any relaxation energy include that rebonding, which may have a barrier.", "from the edges of amorphous La₂O₃, eV": {"over_valence": 4.27, "under_conduction": 0.46}, "from the edges of amorphous HfO₂, eV": {"over_valence": 5.0, "under_conduction": 0.56}}}, {"charges": "−1/−2", "eV": {"HSE06": 4.23, "HISS": 4.83, "TASK": 4.06, "r²SCAN": 3.68}, "against amorphous La₂O₃": {"in the gap": ["HSE06", "HISS", "TASK", "r²SCAN"]}, "in_HSE06": {"both_charges_can_be_the_lowest": false, "mass_weighted_distortion_angstrom_root_u": 5.3, "that without the shift of the whole amorphous La₂O₃ against the rest": 4.8, "note": "The two charges differ in their bonds, so the distortion and any relaxation energy include that rebonding, which may have a barrier.", "from the edges of amorphous La₂O₃, eV": {"over_valence": 4.23, "under_conduction": 0.49}, "from the edges of amorphous HfO₂, eV": {"over_valence": 4.96, "under_conduction": 0.6}, "at the fixed atoms of charge −1": {"vertical_level_eV": 4.97, "relaxation_energy_eV": 0.74}, "at the fixed atoms of charge −2": {"vertical_level_eV": 3.73, "relaxation_energy_eV": 0.5}}}], "U = E(q+1) + E(q−1) − 2E(q), in eV, by q": {"0": {"r²SCAN": 0.32}, "−1": {"r²SCAN": 0.27}}, "charge_states": [{"charge": "+2", "formation_energy_eV": {"HSE06": -1.37, "HISS": -2.14, "r²SCAN": 0.34}, "in_HSE06": {"net_spin_moment_mu_B": 0, "atoms": [{"atom": "La24", "bonds_angstrom": {"O202": 2.313, "O164": 2.349, "O54": 2.43, "O66": 2.441, "O209": 2.532, "O184": 2.633, "O161": 2.802}, "iao_charge": 1.1, "iao_charge_in_the_clean_stack": 1.11}, {"atom": "La9", "bonds_angstrom": {"O207": 2.287, "O188": 2.334, "O52": 2.383, "O53": 2.43, "O48": 2.468, "O209": 2.52}, "iao_charge": 1.06, "iao_charge_in_the_clean_stack": 1.11}, {"atom": "La7", "bonds_angstrom": {"O68": 2.289, "O70": 2.291, "O197": 2.374, "O66": 2.392, "O79": 2.421}, "iao_charge": 1.04, "iao_charge_in_the_clean_stack": 1.03}, {"atom": "La36", "bonds_angstrom": {"O46": 2.283, "O44": 2.292, "O52": 2.371, "O184": 2.444, "O66": 2.554, "O138": 2.878}, "iao_charge": 1.02, "iao_charge_in_the_clean_stack": 1.06}, {"atom": "La14", "bonds_angstrom": {"O181": 2.346, "O76": 2.371, "O79": 2.396, "O57": 2.42, "O197": 2.447}, "iao_charge": 1.14, "iao_charge_in_the_clean_stack": 1.14}, {"atom": "O47", "bonds_angstrom": {"La2": 2.356, "La21": 2.386, "La4": 2.443}, "bond_angles_degrees": [96.7, 118.6, 138.5], "iao_charge": -0.77, "iao_charge_in_the_clean_stack": -0.78}, {"atom": "La18", "bonds_angstrom": {"O181": 2.383, "O56": 2.399, "O44": 2.413, "O51": 2.445, "O37": 2.477, "O38": 2.631}, "iao_charge": 1.09, "iao_charge_in_the_clean_stack": 1.14}, {"atom": "O66", "bonds_angstrom": {"La7": 2.392, "La24": 2.441, "La1": 2.488, "La36": 2.554}, "bond_angles_degrees": [93.4, 93.8, 99.4, 103.9, 128.5, 130.1], "iao_charge": -0.75, "iao_charge_in_the_clean_stack": -0.73}], "distances_across_the_defect_angstrom": {"La24–La7": 3.69, "La24–La36": 3.93, "La9–La36": 4.1, "La24–La9": 4.21, "La7–La36": 4.49, "La9–La7": 4.88}, "new_bonds_angstrom": {"La24–O66": 2.44, "La27–O50": 2.8, "La36–O138": 2.88}, "broken_bonds_angstrom": {"La14–O47": 3.44, "La18–O66": 4.62, "La23–O44": 3.21}, "largest_move_of_a_host_atom_angstrom": {"within 5 Å": 1.61, "beyond": 0.56}, "localised_orbitals": [{"eV": 4.38, "spin": "both", "filling": 0.0, "share_on_the_near_atoms": 0.71, "largest_shares": {"La9": 0.16, "La7": 0.1, "La24": 0.07, "La5": 0.06}}, {"eV": 4.68, "spin": "both", "filling": 0.0, "share_on_the_near_atoms": 0.47, "largest_shares": {"La36": 0.12, "La23": 0.09, "La9": 0.06, "O52": 0.05}}], "included_correction_for_periodic_images_eV": 0.14, "near_atoms_angstrom": {"O66": [0.85, -1.26, 1.0], "La24": [1.49, -1.13, -1.35], "O52": [-2.35, 0.36, 0.67], "La36": [-1.63, -1.88, 0.93], "La9": [-1.76, 1.55, -1.3], "La7": [1.91, 0.72, 1.81], "O209": [-0.04, 0.37, -2.71], "O184": [-0.27, -3.0, -0.77], "O161": [2.2, 1.55, -1.8], "O79": [0.04, 1.74, 2.96], "O53": [-0.19, 3.07, -2.36], "La34": [-2.28, 2.2, 2.28], "O207": [-2.11, 3.28, 0.15], "O197": [2.26, 2.99, 1.19], "O164": [0.66, -2.12, -3.31], "O48": [-2.69, 0.05, -3.02], "La1": [1.58, -3.62, 1.24], "O54": [2.71, -3.15, -0.77], "O70": [3.99, -0.21, 1.52], "La5": [1.64, 3.86, -0.87], "O202": [3.07, -0.95, -3.03], "O46": [-3.16, -3.09, -0.26], "O44": [-1.6, -3.5, 2.56], "O68": [2.5, 0.17, 3.95], "La14": [0.75, 4.02, 2.81], "O138": [-4.24, -1.59, 2.1], "O188": [-3.02, 2.87, -2.76], "O51": [-0.74, -1.34, 4.93], "La2": [0.6, 0.56, 5.17], "O57": [0.52, 5.27, 0.75], "O76": [-1.59, 4.38, 2.74], "La18": [-0.45, -3.75, 4.66], "O181": [1.36, -4.84, 3.56], "O47": [0.46, 2.77, 6.0], "O38": [-2.8, -3.01, 5.58], "La4": [-1.98, 2.88, 6.09], "O37": [-1.59, 5.27, 5.63], "O56": [0.0, -3.59, 7.02], "La21": [1.73, 4.23, 7.38]}}}, {"charge": "+1", "formation_energy_eV": {"HSE06": 2.2, "HISS": 1.92, "r²SCAN": 3.17}, "in_HSE06": {"net_spin_moment_mu_B": 1, "atoms": [{"atom": "La24", "bonds_angstrom": {"O202": 2.315, "O164": 2.375, "O54": 2.468, "O209": 2.539, "O66": 2.603, "O184": 2.61, "O161": 2.823}, "iao_charge": 1.07, "iao_charge_in_the_clean_stack": 1.11}, {"atom": "La9", "bonds_angstrom": {"O207": 2.318, "O188": 2.388, "O52": 2.438, "O53": 2.466, "O48": 2.487, "O209": 2.583}, "iao_charge": 0.94, "iao_charge_in_the_clean_stack": 1.11}, {"atom": "La7", "bonds_angstrom": {"O70": 2.291, "O68": 2.332, "O197": 2.403, "O79": 2.436, "O66": 2.437}, "iao_charge": 0.95, "iao_charge_in_the_clean_stack": 1.03}, {"atom": "La36", "bonds_angstrom": {"O46": 2.304, "O44": 2.313, "O52": 2.36, "O184": 2.423, "O66": 2.487}, "iao_charge": 1.01, "iao_charge_in_the_clean_stack": 1.06}, {"atom": "La14", "bonds_angstrom": {"O181": 2.346, "O76": 2.365, "O79": 2.391, "O57": 2.407, "O197": 2.438}, "iao_charge": 1.11, "iao_charge_in_the_clean_stack": 1.14}, {"atom": "O47", "bonds_angstrom": {"La2": 2.362, "La21": 2.366, "La4": 2.451}, "bond_angles_degrees": [96.1, 120.3, 139.4], "iao_charge": -0.77, "iao_charge_in_the_clean_stack": -0.78}, {"atom": "La18", "bonds_angstrom": {"O181": 2.391, "O44": 2.393, "O56": 2.402, "O51": 2.433, "O37": 2.476, "O38": 2.663}, "iao_charge": 1.09, "iao_charge_in_the_clean_stack": 1.14}, {"atom": "O66", "bonds_angstrom": {"La1": 2.36, "La7": 2.437, "La36": 2.487, "La24": 2.603}, "bond_angles_degrees": [91.3, 93.6, 99.0, 99.6, 123.3, 135.8], "iao_charge": -0.74, "iao_charge_in_the_clean_stack": -0.73}], "distances_across_the_defect_angstrom": {"La24–La7": 3.61, "La24–La36": 3.89, "La9–La36": 4.07, "La24–La9": 4.13, "La7–La36": 4.33, "La9–La7": 4.72}, "new_bonds_angstrom": {"La24–O66": 2.6}, "broken_bonds_angstrom": {"La14–O47": 3.5, "La18–O66": 4.35}, "largest_move_of_a_host_atom_angstrom": {"within 5 Å": 1.35, "beyond": 0.54}, "hirshfeld_spins": {"La9": 0.25, "La7": 0.19, "La24": 0.14, "La5": 0.12}, "hyperfine_couplings_MHz": [{"atom": "La9", "isotope": "La-139", "isotropic": 377.6, "principal_values": [350.0, 353.4, 429.4]}, {"atom": "La7", "isotope": "La-139", "isotropic": 181.3, "principal_values": [155.3, 156.7, 232.0]}, {"atom": "La24", "isotope": "La-139", "isotropic": 95.7, "principal_values": [81.0, 84.3, 121.9]}, {"atom": "La5", "isotope": "La-139", "isotropic": 88.8, "principal_values": [78.9, 81.0, 106.5]}], "localised_orbitals": [{"eV": 3.01, "spin": "up", "filling": 1.0, "share_on_the_near_atoms": 0.81, "largest_shares": {"La9": 0.22, "La7": 0.15, "La24": 0.09, "La5": 0.08}}, {"eV": 4.58, "spin": "down", "filling": 0.0, "share_on_the_near_atoms": 0.65, "largest_shares": {"La9": 0.13, "La7": 0.09, "La24": 0.09, "La5": 0.06}}, {"eV": 4.62, "spin": "up", "filling": 0.0, "share_on_the_near_atoms": 0.65, "largest_shares": {"La9": 0.12, "La36": 0.11, "La24": 0.09, "O184": 0.06}}, {"eV": 4.77, "spin": "down", "filling": 0.0, "share_on_the_near_atoms": 0.55, "largest_shares": {"La9": 0.1, "La36": 0.09, "La24": 0.05, "La23": 0.05}}], "included_correction_for_periodic_images_eV": 0.03, "near_atoms_angstrom": {"O66": [0.86, -1.47, 1.18], "La24": [1.47, -1.09, -1.32], "O52": [-2.46, 0.28, 0.71], "La9": [-1.73, 1.52, -1.25], "La7": [1.78, 0.7, 1.8], "La36": [-1.58, -1.9, 0.94], "O209": [0.0, 0.37, -2.79], "O184": [-0.27, -2.96, -0.8], "O161": [2.27, 1.56, -1.89], "O79": [-0.02, 1.75, 3.06], "O53": [-0.18, 3.07, -2.38], "La34": [-2.33, 2.15, 2.25], "O164": [0.68, -2.13, -3.3], "O197": [2.29, 3.0, 1.3], "O48": [-2.67, 0.04, -3.02], "O207": [-2.47, 3.28, 0.06], "O70": [3.86, -0.2, 1.44], "La5": [1.62, 3.74, -0.82], "La1": [1.63, -3.7, 1.18], "O54": [2.74, -3.14, -0.8], "O202": [3.05, -0.95, -3.01], "O46": [-3.15, -3.13, -0.21], "O68": [2.48, 0.2, 3.96], "O44": [-1.83, -3.38, 2.71], "La14": [0.67, 4.02, 2.8], "O188": [-2.98, 2.84, -2.79], "O51": [-0.77, -1.33, 4.95], "La2": [0.59, 0.57, 5.17], "O57": [0.42, 5.21, 0.72], "O76": [-1.67, 4.35, 2.68], "La18": [-0.48, -3.72, 4.65], "O181": [1.31, -4.85, 3.54], "O47": [0.45, 2.75, 6.06], "O38": [-2.84, -2.98, 5.63], "La4": [-2.0, 2.87, 6.07], "O37": [-1.6, 5.28, 5.59], "O56": [-0.04, -3.58, 7.01], "La21": [1.73, 4.23, 7.39]}}, "change of HSE06's formation energy in a cell of twice the area, eV": 0.07, "higher_forms_without_the_electronic_search": {"HSE06": [{"eV_higher": 0.14, "net_spin_moment_mu_B": 1, "new_bonds_angstrom": {"La19–O70": 3.08, "La24–O66": 2.77, "La24–O70": 2.6}, "broken_bonds_angstrom": {"La8–O70": 3.62, "La14–O47": 3.33, "La18–O66": 4.13}}], "r²SCAN": [{"eV_higher": 0.09, "net_spin_moment_mu_B": 1, "new_bonds_angstrom": {"La19–O70": 3.11, "La24–O66": 2.84, "La24–O70": 2.58}, "broken_bonds_angstrom": {"La8–O70": 3.59, "La18–O66": 4.02}}]}}, {"charge": "0", "formation_energy_eV": {"HSE06": 6.0, "HISS": 6.27, "r²SCAN": 6.25}, "in_HSE06": {"net_spin_moment_mu_B": 2, "atoms": [{"atom": "La24", "bonds_angstrom": {"O202": 2.345, "O164": 2.357, "O54": 2.501, "O66": 2.547, "O209": 2.552, "O161": 2.715}, "iao_charge": 0.94, "iao_charge_in_the_clean_stack": 1.11}, {"atom": "La9", "bonds_angstrom": {"O207": 2.341, "O188": 2.425, "O52": 2.483, "O48": 2.503, "O53": 2.511, "O209": 2.606}, "iao_charge": 0.88, "iao_charge_in_the_clean_stack": 1.11}, {"atom": "La7", "bonds_angstrom": {"O70": 2.277, "O68": 2.331, "O197": 2.377, "O79": 2.43, "O66": 2.458}, "iao_charge": 0.94, "iao_charge_in_the_clean_stack": 1.03}, {"atom": "La36", "bonds_angstrom": {"O46": 2.308, "O52": 2.369, "O44": 2.401, "O66": 2.439, "O184": 2.457}, "iao_charge": 0.93, "iao_charge_in_the_clean_stack": 1.06}, {"atom": "La14", "bonds_angstrom": {"O57": 2.352, "O181": 2.358, "O76": 2.377, "O79": 2.391, "O197": 2.471}, "iao_charge": 1.1, "iao_charge_in_the_clean_stack": 1.14}, {"atom": "O47", "bonds_angstrom": {"La21": 2.367, "La2": 2.379, "La4": 2.459}, "bond_angles_degrees": [95.4, 119.7, 138.0], "iao_charge": -0.78, "iao_charge_in_the_clean_stack": -0.78}, {"atom": "La18", "bonds_angstrom": {"O44": 2.373, "O181": 2.38, "O56": 2.422, "O51": 2.44, "O37": 2.48, "O38": 2.691}, "iao_charge": 1.08, "iao_charge_in_the_clean_stack": 1.14}, {"atom": "O66", "bonds_angstrom": {"La1": 2.397, "La36": 2.439, "La7": 2.458, "La24": 2.547}, "bond_angles_degrees": [90.4, 97.4, 99.7, 100.3, 121.4, 135.6], "iao_charge": -0.74, "iao_charge_in_the_clean_stack": -0.73}], "distances_across_the_defect_angstrom": {"La24–La7": 3.55, "La24–La36": 3.81, "La9–La36": 3.94, "La24–La9": 3.95, "La7–La36": 4.27, "La9–La7": 4.67}, "new_bonds_angstrom": {"La6–O184": 2.82, "La24–O66": 2.55}, "broken_bonds_angstrom": {"La14–O47": 3.35, "La18–O66": 4.38, "La24–O184": 3.17}, "largest_move_of_a_host_atom_angstrom": {"within 5 Å": 1.4, "beyond": 0.53}, "hirshfeld_spins": {"La9": 0.41, "La24": 0.34, "La36": 0.23, "La7": 0.19}, "hyperfine_couplings_MHz": [{"atom": "La9", "isotope": "La-139", "isotropic": 226.1, "principal_values": [205.3, 221.4, 251.6]}, {"atom": "La24", "isotope": "La-139", "isotropic": 124.9, "principal_values": [110.5, 116.1, 148.1]}, {"atom": "La36", "isotope": "La-139", "isotropic": 108.9, "principal_values": [97.0, 98.1, 131.6]}, {"atom": "La7", "isotope": "La-139", "isotropic": 93.6, "principal_values": [79.5, 80.2, 121.1]}], "localised_orbitals": [{"eV": 2.97, "spin": "up", "filling": 1.0, "share_on_the_near_atoms": 0.83, "largest_shares": {"La9": 0.18, "La24": 0.15, "La36": 0.1, "La7": 0.08}}, {"eV": 3.25, "spin": "up", "filling": 1.0, "share_on_the_near_atoms": 0.78, "largest_shares": {"La9": 0.16, "La24": 0.11, "La7": 0.08, "La36": 0.07}}, {"eV": 4.74, "spin": "down", "filling": 0.0, "share_on_the_near_atoms": 0.53, "largest_shares": {"La36": 0.1, "La24": 0.08, "La9": 0.08, "Hf112": 0.06}}, {"eV": 4.83, "spin": "down", "filling": 0.0, "share_on_the_near_atoms": 0.68, "largest_shares": {"La9": 0.14, "La24": 0.09, "La7": 0.09, "La5": 0.06}}], "included_correction_for_periodic_images_eV": -0.02, "near_atoms_angstrom": {"O66": [0.87, -1.52, 1.08], "La24": [1.44, -0.98, -1.34], "La9": [-1.69, 1.42, -1.25], "La36": [-1.53, -1.9, 0.86], "La7": [1.76, 0.66, 1.79], "O52": [-2.5, 0.27, 0.79], "O209": [0.03, 0.43, -2.93], "O161": [2.27, 1.54, -1.91], "O79": [-0.03, 1.71, 3.05], "O184": [-0.31, -3.5, -0.54], "O53": [-0.16, 3.06, -2.38], "La34": [-2.33, 2.17, 2.24], "O164": [0.63, -2.18, -3.2], "O197": [2.32, 2.92, 1.31], "O207": [-2.36, 3.24, 0.07], "O48": [-2.72, 0.02, -3.05], "La5": [1.63, 3.68, -0.8], "O70": [3.86, -0.17, 1.44], "O54": [2.73, -3.07, -0.86], "La1": [1.66, -3.78, 1.09], "O202": [3.03, -0.91, -3.07], "O46": [-3.18, -3.12, -0.2], "O68": [2.46, 0.16, 3.96], "O44": [-1.9, -3.33, 2.75], "O188": [-2.97, 2.79, -2.8], "La14": [0.7, 3.97, 2.86], "O57": [0.46, 5.06, 0.79], "O51": [-0.77, -1.32, 4.94], "La2": [0.58, 0.57, 5.17], "O76": [-1.64, 4.36, 2.72], "La18": [-0.48, -3.72, 4.62], "O181": [1.31, -4.86, 3.55], "O47": [0.46, 2.8, 5.98], "O38": [-2.84, -2.94, 5.65], "La4": [-1.99, 2.89, 6.05], "O56": [-0.04, -3.57, 7.0], "O37": [-1.62, 5.3, 5.6], "La21": [1.73, 4.24, 7.38]}}, "change of HSE06's formation energy in a cell of twice the area, eV": -0.14, "higher_forms_without_the_electronic_search": {"r²SCAN": [{"eV_higher": 0.36, "net_spin_moment_mu_B": 0, "new_bonds_angstrom": {"La24–O66": 2.75, "La26–O47": 2.63, "La27–O207": 2.83}, "broken_bonds_angstrom": {"La14–O47": 4.15, "La18–O66": 4.24}}]}}, {"charge": "−1", "formation_energy_eV": {"HSE06": 10.31, "HISS": 11.08, "r²SCAN": 9.67}, "in_HSE06": {"net_spin_moment_mu_B": 1, "atoms": [{"atom": "La24", "bonds_angstrom": {"O202": 2.352, "O164": 2.374, "O209": 2.549, "O54": 2.594, "O66": 2.616, "O161": 2.749, "O184": 2.94}, "iao_charge": 0.93, "iao_charge_in_the_clean_stack": 1.11}, {"atom": "La9", "bonds_angstrom": {"O207": 2.42, "O188": 2.433, "O52": 2.504, "O53": 2.525, "O48": 2.537, "O209": 2.648}, "iao_charge": 0.83, "iao_charge_in_the_clean_stack": 1.11}, {"atom": "La7", "bonds_angstrom": {"O70": 2.276, "O68": 2.375, "O197": 2.397, "O66": 2.461, "O79": 2.541}, "iao_charge": 0.91, "iao_charge_in_the_clean_stack": 1.03}, {"atom": "La36", "bonds_angstrom": {"O46": 2.332, "O52": 2.373, "O44": 2.408, "O66": 2.438, "O184": 2.442}, "iao_charge": 0.92, "iao_charge_in_the_clean_stack": 1.06}, {"atom": "La14", "bonds_angstrom": {"O57": 2.337, "O181": 2.357, "O79": 2.378, "O76": 2.385, "O197": 2.428}, "iao_charge": 0.98, "iao_charge_in_the_clean_stack": 1.14}, {"atom": "O47", "bonds_angstrom": {"La21": 2.35, "La2": 2.366, "La4": 2.576, "La26": 2.681}, "bond_angles_degrees": [92.8, 93.9, 94.1, 97.6, 119.0, 145.3], "iao_charge": -0.76, "iao_charge_in_the_clean_stack": -0.78}, {"atom": "La18", "bonds_angstrom": {"O44": 2.37, "O181": 2.377, "O51": 2.423, "O56": 2.436, "O37": 2.526, "O38": 2.64}, "iao_charge": 1.07, "iao_charge_in_the_clean_stack": 1.14}, {"atom": "O66", "bonds_angstrom": {"La1": 2.37, "La36": 2.438, "La7": 2.461, "La24": 2.616}, "bond_angles_degrees": [90.2, 94.9, 95.4, 100.2, 120.6, 138.2], "iao_charge": -0.74, "iao_charge_in_the_clean_stack": -0.73}], "distances_across_the_defect_angstrom": {"La24–La7": 3.6, "La24–La36": 3.74, "La9–La36": 3.93, "La24–La9": 3.97, "La7–La36": 4.25, "La9–La7": 4.68}, "new_bonds_angstrom": {"La6–O184": 3.05, "La24–O66": 2.62, "La26–O47": 2.68, "La27–O207": 2.78}, "broken_bonds_angstrom": {"La14–O47": 4.12, "La18–O66": 4.34}, "largest_move_of_a_host_atom_angstrom": {"within 5 Å": 1.32, "beyond": 0.92}, "hirshfeld_spins": {"La24": 0.32, "La36": 0.23, "La9": 0.18, "Hf112": 0.15}, "hyperfine_couplings_MHz": [{"atom": "La24", "isotope": "La-139", "isotropic": 268.3, "principal_values": [241.3, 249.0, 314.6]}, {"atom": "La36", "isotope": "La-139", "isotropic": 242.3, "principal_values": [218.0, 219.4, 289.5]}, {"atom": "La9", "isotope": "La-139", "isotropic": 128.7, "principal_values": [97.9, 112.4, 175.8]}, {"atom": "La7", "isotope": "La-139", "isotropic": 115.8, "principal_values": [102.4, 108.4, 136.6]}], "localised_orbitals": [{"eV": 3.19, "spin": "up", "filling": 1.0, "share_on_the_near_atoms": 0.74, "largest_shares": {"La36": 0.15, "La24": 0.15, "La9": 0.13, "O209": 0.07}}, {"eV": 3.7, "spin": "down", "filling": 1.0, "share_on_the_near_atoms": 0.73, "largest_shares": {"La9": 0.18, "La5": 0.12, "La7": 0.11, "La34": 0.1}}, {"eV": 3.74, "spin": "up", "filling": 1.0, "share_on_the_near_atoms": 0.83, "largest_shares": {"La9": 0.19, "La7": 0.14, "La24": 0.14, "La5": 0.07}}, {"eV": 4.88, "spin": "down", "filling": 0.0, "share_on_the_near_atoms": 0.46, "largest_shares": {"La36": 0.11, "La24": 0.07, "Hf112": 0.06, "La9": 0.06}}], "included_correction_for_periodic_images_eV": 0.01, "near_atoms_angstrom": {"O66": [0.88, -1.49, 1.18], "La24": [1.41, -0.96, -1.33], "La36": [-1.51, -1.84, 0.83], "La9": [-1.71, 1.49, -1.24], "La7": [1.73, 0.72, 1.84], "O52": [-2.57, 0.28, 0.79], "O209": [0.04, 0.46, -2.94], "O184": [-0.22, -3.31, -0.63], "O161": [2.29, 1.57, -1.94], "O79": [-0.04, 1.81, 3.29], "La34": [-2.33, 2.17, 2.21], "O53": [-0.16, 3.1, -2.41], "O164": [0.66, -2.14, -3.25], "O197": [2.36, 2.98, 1.34], "O70": [3.8, -0.15, 1.44], "La5": [1.62, 3.67, -0.8], "O48": [-2.71, 0.05, -3.08], "La1": [1.65, -3.73, 1.09], "O54": [2.8, -3.1, -0.83], "O207": [-2.74, 3.35, -0.09], "O202": [3.02, -0.91, -3.04], "O46": [-3.13, -3.18, -0.18], "O44": [-1.9, -3.23, 2.76], "O68": [2.52, 0.21, 4.02], "La14": [0.63, 4.01, 2.7], "O188": [-2.95, 2.82, -2.85], "O51": [-0.77, -1.38, 4.96], "O57": [0.44, 5.17, 0.68], "La2": [0.61, 0.5, 5.21], "O76": [-1.72, 4.41, 2.61], "La18": [-0.5, -3.76, 4.61], "O181": [1.29, -4.88, 3.52], "La4": [-2.0, 2.8, 6.02], "O47": [0.5, 2.46, 6.52], "O38": [-2.83, -3.05, 5.64], "O37": [-1.53, 5.15, 5.59], "O56": [-0.03, -3.65, 6.99], "La21": [1.73, 4.24, 7.44], "La26": [0.08, 1.29, 8.89]}}, "higher_forms_without_the_electronic_search": {"r²SCAN": [{"eV_higher": 0.14, "net_spin_moment_mu_B": 1, "new_bonds_angstrom": {"La6–O184": 3.03, "La24–O66": 2.68, "La26–O47": 2.64, "La27–O207": 2.76}, "broken_bonds_angstrom": {"La14–O47": 4.12, "La18–O66": 4.25}}, {"eV_higher": 0.18, "net_spin_moment_mu_B": 1, "new_bonds_angstrom": {"La1–O50": 2.91, "La6–O184": 2.63, "La19–O70": 3.13, "La24–O66": 2.67, "La24–O70": 2.68}, "broken_bonds_angstrom": {"La8–O70": 3.58, "La18–O66": 4.23, "La24–O184": 3.5}}, {"eV_higher": 0.36, "net_spin_moment_mu_B": 1, "new_bonds_angstrom": {"La27–O207": 2.87}}]}}, {"charge": "−2", "formation_energy_eV": {"HSE06": 14.54, "HISS": 15.91, "r²SCAN": 13.35}, "in_HSE06": {"net_spin_moment_mu_B": 0, "atoms": [{"atom": "La24", "bonds_angstrom": {"O202": 2.374, "O164": 2.409, "O209": 2.526, "O54": 2.575, "O66": 2.622, "O161": 2.664}, "iao_charge": 0.85, "iao_charge_in_the_clean_stack": 1.11}, {"atom": "La9", "bonds_angstrom": {"O207": 2.376, "O188": 2.454, "O52": 2.512, "O48": 2.525, "O53": 2.556, "O209": 2.651}, "iao_charge": 0.81, "iao_charge_in_the_clean_stack": 1.11}, {"atom": "La7", "bonds_angstrom": {"O70": 2.271, "O68": 2.385, "O197": 2.387, "O66": 2.477, "O79": 2.539}, "iao_charge": 0.89, "iao_charge_in_the_clean_stack": 1.03}, {"atom": "La36", "bonds_angstrom": {"O46": 2.335, "O52": 2.376, "O66": 2.412, "O184": 2.448, "O44": 2.554}, "iao_charge": 0.85, "iao_charge_in_the_clean_stack": 1.06}, {"atom": "La14", "bonds_angstrom": {"O57": 2.285, "O181": 2.358, "O79": 2.374, "O76": 2.396, "O197": 2.44}, "iao_charge": 0.98, "iao_charge_in_the_clean_stack": 1.14}, {"atom": "O47", "bonds_angstrom": {"La21": 2.348, "La2": 2.373, "La4": 2.597, "La26": 2.668}, "bond_angles_degrees": [92.4, 94.0, 94.3, 97.8, 118.2, 146.2], "iao_charge": -0.76, "iao_charge_in_the_clean_stack": -0.78}, {"atom": "La18", "bonds_angstrom": {"O44": 2.358, "O181": 2.371, "O51": 2.428, "O56": 2.445, "O37": 2.517, "O38": 2.659}, "iao_charge": 1.06, "iao_charge_in_the_clean_stack": 1.14}, {"atom": "O66", "bonds_angstrom": {"La1": 2.393, "La36": 2.412, "La7": 2.477, "La24": 2.622}, "bond_angles_degrees": [88.7, 96.0, 97.7, 101.2, 119.9, 137.5], "iao_charge": -0.74, "iao_charge_in_the_clean_stack": -0.73}], "distances_across_the_defect_angstrom": {"La24–La7": 3.57, "La24–La36": 3.74, "La9–La36": 3.9, "La24–La9": 3.93, "La7–La36": 4.23, "La9–La7": 4.69}, "new_bonds_angstrom": {"La6–O184": 2.67, "La24–O66": 2.62, "La26–O47": 2.67, "La27–O207": 2.97}, "broken_bonds_angstrom": {"La14–O47": 4.07, "La18–O66": 4.37, "La24–O184": 3.37}, "largest_move_of_a_host_atom_angstrom": {"within 5 Å": 1.34, "beyond": 0.94}, "hirshfeld_spins": {"La24": 0.12, "La34": -0.06, "La14": -0.05, "La5": -0.04}, "localised_orbitals": [{"eV": 3.52, "spin": "up", "filling": 1.0, "share_on_the_near_atoms": 0.65, "largest_shares": {"La36": 0.14, "Hf112": 0.12, "La24": 0.12, "Hf121": 0.08}}, {"eV": 3.55, "spin": "down", "filling": 1.0, "share_on_the_near_atoms": 0.61, "largest_shares": {"Hf112": 0.14, "La36": 0.14, "La24": 0.1, "Hf121": 0.09}}, {"eV": 3.89, "spin": "up", "filling": 1.0, "share_on_the_near_atoms": 0.85, "largest_shares": {"La9": 0.2, "La7": 0.15, "La24": 0.14, "La5": 0.08}}, {"eV": 3.91, "spin": "down", "filling": 1.0, "share_on_the_near_atoms": 0.77, "largest_shares": {"La9": 0.18, "La7": 0.13, "La5": 0.12, "La34": 0.08}}], "included_correction_for_periodic_images_eV": 0.08, "near_atoms_angstrom": {"O66": [0.89, -1.55, 1.13], "La24": [1.43, -0.89, -1.35], "La36": [-1.48, -1.88, 0.79], "La9": [-1.72, 1.45, -1.24], "La7": [1.74, 0.66, 1.84], "O52": [-2.58, 0.23, 0.79], "O209": [0.05, 0.48, -2.96], "O161": [2.29, 1.56, -1.95], "O184": [-0.3, -3.63, -0.45], "O79": [-0.03, 1.76, 3.31], "La34": [-2.3, 2.13, 2.19], "O53": [-0.16, 3.12, -2.39], "O164": [0.71, -2.17, -3.26], "O197": [2.39, 2.91, 1.37], "La5": [1.63, 3.63, -0.78], "O70": [3.81, -0.17, 1.46], "O48": [-2.73, 0.06, -3.09], "O207": [-2.61, 3.29, -0.02], "O54": [2.77, -3.04, -0.85], "La1": [1.68, -3.8, 1.04], "O202": [3.06, -0.89, -3.08], "O46": [-3.16, -3.22, -0.13], "O68": [2.52, 0.16, 4.04], "O44": [-1.95, -3.34, 2.82], "La14": [0.68, 3.96, 2.75], "O188": [-2.96, 2.83, -2.84], "O57": [0.48, 5.04, 0.75], "O51": [-0.76, -1.41, 4.95], "La2": [0.62, 0.46, 5.22], "O76": [-1.68, 4.36, 2.66], "La18": [-0.49, -3.8, 4.61], "O181": [1.31, -4.92, 3.56], "La4": [-2.0, 2.78, 6.02], "O47": [0.52, 2.43, 6.53], "O38": [-2.81, -3.08, 5.69], "O37": [-1.51, 5.13, 5.62], "O56": [-0.02, -3.67, 7.01], "La21": [1.73, 4.23, 7.44], "La26": [0.07, 1.28, 8.89]}}}], "to_add_to_HSE06's_formation_energies_eV": {"with O from amorphous La₂O₃ that is in equilibrium with the element La": -5.65}, "agreement_of_the_functionals": {"formation_energies_of_one_sign": "4 of 5"}, "run_times": ["r²SCAN relaxation in our DFT code, 24 runs (209 to 210 atoms): 86 to 1,872 s each on 16 vCPUs (AMD EPYC, AMD EPYC 9755, Intel Xeon, Intel Xeon 6975P-C).", "search of the defect's forms with the learned potential PET-MAD, 2 runs (209 atoms): 142 to 173 s each on 16 vCPUs (Intel Xeon).", "r²SCAN single point with a search for lower states in our DFT code, 6 runs (209 to 210 atoms): 409 to 2,579 s each on 16 vCPUs (AMD EPYC, AMD EPYC 9755).", "r²SCAN rough single points on the proposed forms in our DFT code (209 atoms): 207 s on 16 vCPUs (AMD EPYC).", "relaxations with a learned potential, and not DFT, 10 runs (209 atoms): 7 to 13 s each on one shared H100.", "HSE06 relaxation in our DFT code, 2 runs (210 to 420 atoms): 26 to 34 s each on one H200.", "HSE06 single point with a search for lower states in our DFT code (210 atoms): 53 s on one H200.", "HSE06 relaxation in our DFT code, 2 runs (209 atoms): 613 to 1,355 s each on 16 vCPUs (AMD EPYC, Intel Xeon).", "HSE06 relaxation in our DFT code, 5 runs (209 atoms): 909 to 1,452 s each on 32 vCPUs (AMD EPYC, Intel Xeon).", "HSE06 single point with a search for lower states in our DFT code, 4 runs (209 atoms): 1,308 to 3,577 s each on 32 vCPUs (AMD EPYC).", "HSE06 single point with a search for lower states in our DFT code, 9 runs (209 atoms): 56 to 404 s each on one H100.", "HISS single point with a search for lower states in our DFT code, 5 runs (209 atoms): 84 to 331 s each on one H100.", "HISS single point with a search for lower states in our DFT code (210 atoms): 81 s on one H200.", "TASK single point with a search for lower states in our DFT code, 5 runs (209 atoms): 17 to 58 s each on one H100.", "TASK single point with a search for lower states in our DFT code (210 atoms): 364 s on 16 vCPUs (AMD EPYC).", "r²SCAN relaxation in our DFT code (210 atoms): 15 s on one H100.", "HSE06 relaxation in our DFT code, 5 runs (419 atoms): 83 to 184 s each on one H100."]}